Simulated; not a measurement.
{"material": "amorphous SiO₂/largely crystalline HfO₂ with an oxide layer of 50% C and 50% Ta", "family": "dipole layers between amorphous silica and largely crystalline hafnia", "design": {"dopant": "Ta", "codopant": "C", "share": 50}, "added_cations_1e14_per_cm2": {"C": 3.63, "Ta": 3.63}, "method": "Learned potentials made this structure. NEP89 quenched the two films, and PET-MAD relaxed them, and then, with every mass set to 25 u, melted the middle of the stack at 5000 K, held it at 3200 K for 4.5 ps, cooled it to 1400 K in 9 ps and then to 100 K, and relaxed it. r²SCAN at 500 eV (PAW, Γ point, dipole correction) then relaxed it for up to 12 steps, towards 0.12 eV/Å. Atoms tagged 0 stayed where the potentials put them, and those tagged 2 moved as one body. The undoped stacks' and crystalline oxides' values were calculated beforehand in the DFT code, with the same PAW files. A threshold shift is the vacuum step of a blank, which is the same stack with a layer of HfO₂, less this stack's. In trials with C alone, no chain of bonds joined the silica to the hafnia in 12 of 16 cells. The shift of such a cell is that of two separate faces with the oxide between them, and not of a bonded gate stack. About half of the carbon was free CO₂.", "check_against_measurements": "This method missed its check: for six elements, differences between mean shifts were 0.32 V off, where 0.25 was allowed and predicting no change gives 0.44. That supports a large change's direction, and not its size. The other quantities are unchecked.", "limits": "There is no silicon channel, gate metal or fixed charge, and the layer was put at the interface by hand. The potentials have no explicit long-range electrostatics. PET-MAD's energies favour large dipoles more than r²SCAN's do, so it probably exaggerates differences between layers. The slab's free faces can set its gap. The melt's height is fixed by an assumed volume for each oxide, which the added thickness mostly repeats.", "note": "This is one small glass. Its step scatters from glass to glass by 0.6 to 1.2 V, depending on the layer, so only the mean of many is a prediction. A state's shares are as the DFT code divides it among the atoms, and another division would give other shares.", "zero_of_the_shifts": "The blank only adds HfO₂ to HfO₂, which should shift nothing, yet its vacuum step lies 0.26 ± 0.05 V from that of the stack with no layer, for an unknown cause. So the zero of these shifts is unsure by about that much, and those from the blank were mostly more negative than the measured ones.", "threshold_shift_of_all_cells_V": {"mean": -0.28, "standard_error": 0.088, "cells": 122, "mean_from_the_stack_with_no_layer": -0.017}, "r2SCAN": {"vacuum_step_hafnia_less_silica_eV": 0.181, "slab_gap_eV": 3.296, "highest_filled_state_shares": {"O": 0.95, "Si": 0.0, "Hf": 0.05, "C": 0.0, "Ta": 0.0}, "lowest_empty_state_shares": {"O": 0.36, "Si": 0.0, "Hf": 0.08, "C": 0.0, "Ta": 0.56}, "threshold_shift_V": -1.284, "largest_force_left_eV_per_angstrom": 0.764, "dopants": {"C": {"effective_coordination_number": 1.99, "oxygen_bond_angstrom": 1.159, "share_of_its_oxygens_on_Si": 0.0, "share_of_its_oxygens_on_Hf": 0.12}, "Ta": {"effective_coordination_number": 4.72, "oxygen_bond_angstrom": 1.933, "share_of_its_oxygens_on_Si": 0.06, "share_of_its_oxygens_on_Hf": 0.82}}, "Si_O_Si_bridges": 47, "oxygens_on_one_Si": 2, "O_O_bonds": 0}, "structure_from_the_learned_potentials": {"cell_angstrom": [10.5, 10.5, 30.0], "elements": "O Si O Si O O Si Si O Si O Si O O O O Si O O O O Si Si O O O Si O O O O O Si O O O O Si O O O O Si O O Si Si Si O O O Si O O Si O O O O O O Si Si O O O O O Si Si Si Si O O O O O Hf O Hf O Hf O O O O Hf O O O Hf O O O Hf Hf O O O O O Hf O O O Hf O O O O O Hf Hf Hf Hf Hf Hf O O Hf O O O O Hf Hf O Hf O O Hf O Hf O O O O Hf Hf Hf O O O O O O C O O O Ta C C O O Ta O Ta O O O O C O O Ta O O O O", "tags": "11000111100000111010100001100110101010001001010000001100100111111111110012121112111122121221121111122122122212211212212221221212222211112212121111111111111111111111111111", "positions_angstrom": [[1.776, 8.472, 14.786], [6.882, 2.238, 11.214], [5.775, 4.204, 5.535], [0.482, 7.724, 6.178], [7.397, 4.171, 7.545], [2.669, 3.804, 10.08], [5.27, 0.207, 10.158], [2.42, 8.646, 13.345], [6.762, 3.519, 12.203], [7.151, 4.893, 6.098], [1.87, 5.605, 8.413], [2.647, 4.184, 8.424], [4.549, 8.046, 6.436], [10.038, 4.964, 7.409], [7.017, 2.643, 9.648], [6.863, 5.335, 10.401], [6.186, 6.675, 9.842], [0.224, 9.252, 5.634], [7.41, 7.774, 9.851], [6.677, 8.81, 7.549], [5.549, 1.313, 11.311], [1.114, 0.074, 6.086], [10.056, 5.0, 5.778], [2.691, 8.866, 8.339], [0.391, 0.531, 7.454], [1.055, 5.076, 11.882], [2.427, 4.191, 11.684], [0.072, 7.45, 7.753], [1.223, 1.496, 5.305], [10.083, 5.74, 9.879], [0.244, 0.799, 12.115], [8.544, 4.627, 5.274], [3.155, 9.919, 9.476], [0.797, 4.043, 5.298], [2.317, 2.953, 12.797], [3.434, 2.932, 5.589], [6.744, 10.279, 9.654], [5.918, 7.465, 7.067], [4.088, 4.281, 7.688], [10.306, 6.548, 5.296], [3.712, 7.631, 13.087], [8.363, 1.619, 7.639], [0.286, 5.98, 8.434], [9.951, 3.272, 11.132], [2.669, 10.062, 6.14], [7.139, 5.075, 11.976], [9.507, 0.617, 8.262], [7.537, 9.067, 8.894], [5.611, 6.534, 8.359], [2.092, 7.518, 6.126], [8.942, 9.605, 8.366], [4.738, 3.371, 6.492], [8.198, 1.426, 11.728], [9.88, 1.148, 9.714], [7.131, 2.637, 8.029], [1.788, 3.089, 7.551], [8.757, 5.352, 12.181], [5.706, 2.26, 7.262], [6.842, 6.506, 6.13], [6.078, 6.034, 12.826], [4.291, 9.46, 10.605], [9.707, 1.677, 11.198], [4.55, 6.473, 12.261], [4.901, 6.989, 10.775], [3.655, 5.129, 12.2], [1.851, 10.433, 10.273], [2.642, 10.327, 12.965], [4.164, 0.641, 8.983], [1.429, 10.225, 11.814], [10.062, 4.888, 11.267], [1.808, 2.898, 5.914], [3.081, 8.616, 6.774], [2.321, 4.016, 18.702], [2.103, 9.003, 24.722], [9.604, 8.928, 16.721], [5.603, 9.001, 24.718], [6.069, 10.173, 16.372], [0.743, 6.745, 20.751], [9.122, 0.091, 21.029], [3.854, 2.604, 24.284], [5.096, 4.925, 18.441], [3.931, 1.019, 20.213], [0.722, 0.506, 18.014], [1.003, 0.655, 14.963], [3.856, 4.073, 22.893], [7.355, 4.072, 22.902], [6.117, 3.186, 18.716], [2.112, 6.56, 24.667], [3.746, 6.839, 19.438], [0.352, 4.076, 22.906], [7.352, 2.599, 24.289], [3.809, 9.461, 19.377], [0.254, 2.338, 19.808], [9.102, 6.559, 24.674], [4.131, 8.196, 20.976], [0.352, 0.314, 20.051], [2.114, 0.34, 20.951], [2.048, 5.263, 21.08], [8.14, 7.243, 18.243], [2.106, 3.752, 24.714], [7.357, 1.347, 22.703], [7.353, 8.962, 17.211], [3.861, 6.601, 22.708], [0.345, 1.35, 22.708], [5.524, 5.339, 20.954], [5.606, 5.19, 23.19], [0.35, 9.322, 22.909], [7.356, 6.6, 22.712], [1.494, 7.986, 17.571], [3.852, 9.321, 22.902], [9.101, 3.75, 24.722], [3.759, 4.804, 20.069], [1.139, 9.675, 16.357], [3.854, 7.852, 24.295], [3.621, 8.207, 17.861], [0.353, 7.855, 24.302], [9.103, 5.191, 23.198], [1.324, 5.407, 14.73], [5.604, 1.307, 24.654], [7.353, 7.852, 24.298], [3.852, 1.346, 22.703], [10.35, 8.518, 19.688], [7.355, 9.319, 22.904], [5.604, 6.557, 24.668], [4.701, 0.962, 16.926], [0.351, 2.603, 24.292], [5.716, 2.667, 16.902], [5.604, 10.435, 23.185], [0.355, 6.602, 22.717], [9.101, 9.003, 24.726], [2.101, 10.439, 23.191], [5.6, 3.749, 24.715], [6.339, 6.422, 19.248], [7.657, 4.689, 18.85], [2.102, 8.04, 21.121], [9.484, 5.0, 20.96], [2.101, 1.311, 24.659], [9.101, 10.439, 23.192], [7.275, 0.528, 20.314], [2.106, 5.192, 23.192], [5.463, 10.438, 21.128], [9.099, 1.308, 24.665], [5.671, 1.086, 18.915], [7.79, 9.972, 18.77], [7.442, 7.921, 15.005], [7.916, 2.409, 19.748], [7.372, 8.414, 13.948], [5.287, 5.139, 15.445], [3.114, 1.548, 18.342], [5.667, 7.768, 17.677], [2.234, 1.962, 14.503], [0.479, 5.799, 15.399], [4.444, 5.729, 15.944], [4.582, 2.939, 20.199], [10.106, 6.198, 16.062], [10.054, 7.575, 18.117], [3.185, 9.832, 16.737], [9.284, 3.862, 19.484], [7.31, 8.906, 12.914], [8.617, 1.311, 16.119], [6.03, 7.884, 20.498], [1.249, 8.613, 12.144], [8.904, 2.204, 15.442], [0.063, 5.948, 18.912], [10.158, 3.59, 17.778], [1.382, 2.638, 18.001], [9.201, 3.09, 14.754], [1.777, 2.922, 16.068], [3.562, 6.361, 16.389], [3.872, 1.486, 15.077]]}, "structure_after_r2SCAN": {"cell_angstrom": [10.5, 10.5, 30.0], "elements": "O Si O Si O O Si Si O Si O Si O O O O Si O O O O Si Si O O O Si O O O O O Si O O O O Si O O O O Si O O Si Si Si O O O Si O O Si O O O O O O Si Si O O O O O Si Si Si Si O O O O O Hf O Hf O Hf O O O O Hf O O O Hf O O O Hf Hf O O O O O Hf O O O Hf O O O O O Hf Hf Hf Hf Hf Hf O O Hf O O O O Hf Hf O Hf O O Hf O Hf O O O O Hf Hf Hf O O O O O O C O O O Ta C C O O Ta O Ta O O O O C O O Ta O O O O", "tags": "11000111100000111010100001100110101010001001010000001100100111111111110012121112111122121221121111122122122212211212212221221212222211112212121111111111111111111111111111", "positions_angstrom": [[2.077, 8.554, 14.7], [6.904, 2.232, 11.219], [5.775, 4.204, 5.535], [0.482, 7.724, 6.178], [7.397, 4.171, 7.545], [2.736, 3.807, 10.033], [5.274, 0.2, 10.173], [2.646, 8.739, 13.254], [6.806, 3.525, 12.187], [7.151, 4.893, 6.098], [1.87, 5.605, 8.413], [2.647, 4.184, 8.424], [4.549, 8.046, 6.436], [10.038, 4.964, 7.409], [7.02, 2.625, 9.643], [6.942, 5.306, 10.374], [6.296, 6.652, 9.801], [0.224, 9.252, 5.634], [7.538, 7.716, 9.762], [6.677, 8.81, 7.549], [5.561, 1.317, 11.311], [1.114, 0.074, 6.086], [10.056, 5.0, 5.778], [2.691, 8.866, 8.339], [0.391, 0.531, 7.454], [1.14, 5.036, 11.853], [2.559, 4.229, 11.625], [0.072, 7.45, 7.753], [1.223, 1.496, 5.305], [10.117, 5.729, 9.885], [0.28, 0.789, 12.099], [8.544, 4.627, 5.274], [3.171, 9.948, 9.445], [0.797, 4.043, 5.298], [2.628, 2.944, 12.622], [3.434, 2.932, 5.589], [6.744, 10.231, 9.702], [5.918, 7.465, 7.067], [4.088, 4.281, 7.688], [10.306, 6.548, 5.296], [3.931, 7.745, 12.998], [8.363, 1.619, 7.639], [0.286, 5.98, 8.434], [9.997, 3.255, 11.101], [2.669, 10.062, 6.14], [7.223, 5.07, 11.957], [9.507, 0.617, 8.262], [7.537, 9.067, 8.894], [5.611, 6.534, 8.359], [2.092, 7.518, 6.126], [8.942, 9.605, 8.366], [4.738, 3.371, 6.492], [8.224, 1.422, 11.718], [9.886, 1.141, 9.708], [7.131, 2.637, 8.029], [1.788, 3.089, 7.551], [8.836, 5.335, 12.172], [5.706, 2.26, 7.262], [6.842, 6.506, 6.13], [6.193, 6.061, 12.784], [4.263, 9.478, 10.603], [9.736, 1.671, 11.196], [4.694, 6.545, 12.205], [5.078, 7.094, 10.745], [3.753, 5.246, 12.057], [1.875, 10.524, 10.208], [2.796, 10.438, 12.836], [4.219, 0.631, 8.949], [1.518, 10.291, 11.765], [10.138, 4.859, 11.266], [1.808, 2.898, 5.914], [3.081, 8.616, 6.774], [3.168, 4.083, 18.326], [2.975, 8.965, 24.372], [10.305, 8.948, 16.561], [6.475, 8.963, 24.368], [6.849, 10.16, 15.945], [1.519, 6.633, 20.393], [9.968, 0.086, 20.684], [4.726, 2.566, 23.934], [5.877, 4.842, 18.069], [4.804, 0.953, 19.858], [1.477, 0.6, 17.982], [1.598, 0.771, 15.026], [4.728, 4.035, 22.544], [8.228, 4.034, 22.552], [6.94, 3.137, 18.298], [2.984, 6.522, 24.317], [4.658, 6.756, 19.118], [1.225, 4.038, 22.556], [8.225, 2.561, 23.939], [4.65, 9.423, 19.078], [1.162, 2.649, 19.598], [9.975, 6.521, 24.324], [4.932, 8.118, 20.67], [1.2, 0.724, 20.029], [3.004, 0.316, 20.657], [2.895, 5.188, 20.741], [8.804, 7.155, 17.815], [2.979, 3.714, 24.364], [8.23, 1.309, 22.353], [8.059, 8.93, 16.879], [4.734, 6.564, 22.358], [1.218, 1.312, 22.358], [6.378, 5.263, 20.593], [6.478, 5.153, 22.84], [1.223, 9.284, 22.559], [8.228, 6.562, 22.362], [2.166, 7.978, 17.446], [4.724, 9.284, 22.552], [9.974, 3.713, 24.372], [4.609, 4.723, 19.768], [1.777, 9.745, 16.375], [4.727, 7.815, 23.945], [4.333, 8.174, 17.592], [1.225, 7.817, 23.952], [9.976, 5.154, 22.848], [2.012, 5.522, 14.481], [6.477, 1.27, 24.304], [8.226, 7.814, 23.948], [4.724, 1.309, 22.353], [10.871, 8.186, 19.508], [8.228, 9.281, 22.554], [6.477, 6.52, 24.318], [5.475, 0.924, 16.541], [1.224, 2.566, 23.942], [6.482, 2.619, 16.492], [6.476, 10.397, 22.835], [1.228, 6.564, 22.367], [9.974, 8.965, 24.376], [2.974, 10.401, 22.841], [6.473, 3.712, 24.365], [7.051, 6.399, 18.867], [8.432, 4.679, 18.46], [2.902, 7.938, 20.664], [10.267, 4.989, 20.643], [2.974, 1.274, 24.309], [9.974, 10.401, 22.842], [8.132, 0.534, 19.944], [2.979, 5.154, 22.842], [6.354, 10.464, 20.778], [9.972, 1.271, 24.315], [6.483, 1.044, 18.504], [8.498, 9.873, 18.457], [8.232, 7.963, 14.627], [8.777, 2.388, 19.316], [7.919, 8.476, 13.622], [5.58, 4.81, 15.188], [3.909, 1.545, 17.976], [6.356, 7.765, 17.283], [2.851, 1.916, 14.293], [1.117, 5.863, 15.118], [4.885, 5.517, 15.763], [5.419, 2.872, 19.824], [10.682, 6.192, 15.736], [10.703, 7.477, 17.859], [3.89, 9.77, 16.463], [10.105, 3.958, 19.07], [7.643, 8.961, 12.616], [9.279, 1.506, 15.81], [6.82, 7.841, 20.16], [1.442, 8.674, 12.086], [9.71, 2.275, 15.074], [0.738, 5.76, 18.508], [10.956, 3.436, 17.379], [2.24, 2.69, 17.674], [10.149, 3.028, 14.3], [2.663, 3.049, 15.767], [4.126, 6.283, 16.232], [4.522, 1.371, 14.704]]}, "run_times": ["melt and quench of 2 cells with the learned potential PET-MAD, 64 runs (170 atoms): 2,721 to 7,234 s each on 4 vCPUs (AMD EPYC, Intel Xeon).", "r²SCAN relaxation, 125 runs (170 atoms): 143 to 1,451 s each on 16 vCPUs (AMD EPYC, Intel Xeon).", "HSE06 single point, 4 runs (170 atoms): 526 to 774 s each on 16 vCPUs (AMD EPYC, Intel Xeon)."]}